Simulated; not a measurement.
{"formula": "CuS", "space_group": "Cmcm", "property": "Raman spectrum", "method": {"name": "harmonic modes at Γ, from force constants by perturbation theory in r²SCAN", "program": "The DFT code, with our own scripts for the modes and their symmetries", "known_error": "In our tests on 8 metals, half of 23 measured Raman lines were met within 2.1%, but three were 13 to 15% off."}, "notes": ["Only a few kinds of bond are examined in naming a mode's motion, so it may also stretch others.", "The lines' areas aren't calculated.", "The k-points can move a metal's low modes far: in our tests a denser mesh raised one by half in one metal, and made a large imaginary one real in another.", "The remaining notes are on the crystal's structure and ground state.", "A real form can lie above another if it is made at high pressure or temperature. DFT can also misrank two forms, as r²SCAN puts rutile above anatase, and hcp Co above bcc."], "caution": "Some of these results are doubtful; see the notes after them.", "values": {"lines_allowed_by_symmetry": 18, "strongest_line_cm-1": null, "strongest_line_percent_of_area": null, "strongest_line_efficiency_1e-9_per_cm_per_sr": null, "total_efficiency_1e-9_per_cm_per_sr": null, "lines": [{"frequency_cm-1": 16, "symmetry": "B1g", "kinetic_energy_and_motion": "Cu 68%, S 32%"}, {"frequency_cm-1": 17, "symmetry": "Ag", "kinetic_energy_and_motion": "Cu 68%, S 32%"}, {"frequency_cm-1": 36, "symmetry": "B3g", "kinetic_energy_and_motion": "Cu 99%"}, {"frequency_cm-1": 64, "symmetry": "Ag", "kinetic_energy_and_motion": "Cu 78%, S 22%"}, {"frequency_cm-1": 65, "symmetry": "B3g", "kinetic_energy_and_motion": "Cu 78%, S 22%"}, {"frequency_cm-1": 66, "symmetry": "B1g", "kinetic_energy_and_motion": "Cu 78%, S 22%"}, {"frequency_cm-1": 68, "symmetry": "B2g", "kinetic_energy_and_motion": "Cu 78%, S 22%"}, {"frequency_cm-1": 107, "symmetry": "B3g", "kinetic_energy_and_motion": "Cu 87%"}, {"frequency_cm-1": 146, "symmetry": "Ag", "kinetic_energy_and_motion": "Cu 100%"}, {"frequency_cm-1": 259, "symmetry": "B3g", "kinetic_energy_and_motion": "S 81%, Cu 19%; stretches Cu–S"}, {"frequency_cm-1": 261, "symmetry": "Ag", "kinetic_energy_and_motion": "S 78%, Cu 22%; stretches Cu–S"}, {"frequency_cm-1": 264, "symmetry": "B2g", "kinetic_energy_and_motion": "S 78%, Cu 22%; stretches Cu–S"}, {"frequency_cm-1": 265, "symmetry": "B1g", "kinetic_energy_and_motion": "S 78%, Cu 22%; stretches Cu–S"}, {"frequency_cm-1": 266, "symmetry": "B3g", "kinetic_energy_and_motion": "S 84%, Cu 16%; stretches Cu–S"}, {"frequency_cm-1": 356, "symmetry": "B1g", "kinetic_energy_and_motion": "S 67%, Cu 33%; stretches Cu–S"}, {"frequency_cm-1": 361, "symmetry": "Ag", "kinetic_energy_and_motion": "S 68%, Cu 32%; stretches Cu–S"}, {"frequency_cm-1": 447, "symmetry": "Ag", "kinetic_energy_and_motion": "S 100%; stretches S–S"}, {"frequency_cm-1": 450, "symmetry": "B3g", "kinetic_energy_and_motion": "S 100%; stretches S–S"}], "optical_modes_by_where_symmetry_allows_them": {"Raman": "6Ag + 4B1g + 2B2g + 6B3g", "infrared": "5B1u + 5B2u + 3B3u", "neither Raman nor infrared": "2Au"}}, "structure": {"cell": {"a": 3.76, "b": 6.549, "c": 16.327}, "sites": [["Cu", "4c", 0, 0.1372, 0.25], ["Cu", "8f", 0, 0.1627, 0.6072], ["S", "4c", 0, 0.8055, 0.25], ["S", "8f", 0, 0.4967, 0.5644]], "relaxed_in": "r²SCAN", "starting_structure": "a measured one from the Crystallography Open Database"}, "ground_state": {"method": "r²SCAN", "program": "dft", "energy_above_hull_meV_per_atom": 8, "magnetic_order": "none"}, "notes_on_the_results": {"notes": ["In r²SCAN the crystal has no gap, so any laser would be in resonance.", "The lowest frequency is too near zero to tell whether the crystal would distort, since for such a vibration a real one under 20 cm⁻¹ can't be told from an imaginary one.", "A separate calculation of its harmonic spectrum, by frozen waves, found no imaginary mode at its own wavevectors.", "The remaining notes are on the crystal's structure and ground state.", "The crystal lies 8 meV per atom above another structure of this formula, one from our own calculations in space group R-3m."]}, "run_times": {"this_property": ["r²SCAN DFPT Γ-point phonons with their ground state (12 atoms, 507 k-points): 31 min on 16 vCPUs (AMD EPYC)."]}}